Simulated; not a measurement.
{"material": "ZrO2 with Y on 12.5% of the cation sites and Ta on 12.5% of the cation sites, stress-free", "series": ["Fluorite oxides with 4 Y on cation sites and 4 Ta on cation sites, in a cell of 32 formula units, stress-free: the host changes", "ZrO2 with 4 X on cation sites and 4 Ta on cation sites, in a cell of 32 formula units, stress-free: the element X changes", "ZrO2 with n Y on cation sites and n Ta on cation sites, in a cell of 32 formula units, stress-free: the number n changes"], "method": "Plane-wave PAW DFT in our DFT code, with static nuclei, in a neutral periodic cell of 32 formula units, Zr24Y4Ta4O64. Structures were searched with the learned potential PET-MAD, which also proposed the steps, and relaxed on r²SCAN+rVV10's forces at the k-point (¼, ¼, ¼). Values in r²SCAN, PBEsol and LDA are each relaxed again in that functional, on its own lattice, and HSE06's are single points on the r²SCAN+rVV10 structures. Energies, gaps and charges are taken on four k-points that include Γ, after a search for lower electronic states, which also tries spin in the main method, and in the others if the gap is narrow. A gap is between the last filled and the first empty level there, a defect's included. The smooth cutoff is centred at 570 eV, or 510 eV in HSE06. The cell's edges are free and its angles held. The polar phase's long axis is a, its polar and spacer layers alternate along b, and its polar axis is c. Space groups are those of the pure oxides. The starting state was tested for a plateau by relaxing its atoms further, towards 0.001 eV/Å, and then its cell if they moved, and any fall of over 0.5 meV per formula unit was kept. The reversed states and any minimum on a route weren't tested so. The cations are in one fixed quasi-random arrangement. Coordinations are Hoppe's effective ones, with their weighted bond lengths. The dopants' and vacancies' sites aren't searched again in the reversed state, so it can differ in energy. Uniform reversal is a climbing elastic band on which the rows of anions along c are held in step, as is the ions' net shift along a and b. The atoms are otherwise free. A barrier is its top over the starting state. That top wasn't tested for a second unstable direction, so a lower way may lie beside it. The polarisation is half the charge that a reversal moves along c, by Berry phases. Those phases, and the images' and the reversed state's energies, are at (¼, ¼, ¼). The steepest slope is the field along c at which the band's own path would run downhill throughout. Nothing is relaxed in a field, so it only estimates the intrinsic coercive field. Real films switch by nuclei and moving walls, at lower fields. The free path holds no atoms, and its barrier depends on the cell's size. It was searched with PET-MAD, on which its way between the saddles rests. The other methods have only the saddle that is highest in the main one.", "known_errors": ["The checks against measurements give mean differences, for r²SCAN+rVV10 unless another method is named. Our marks were set beforehand. A value's is in brackets, and changes between compositions or stresses have to be within 50% of their size, with 80% going the right way.", "The polarisation by the tetragonal route, against spontaneous ones inferred from Y-doped HfO2 films: 12% off on 3 values (mark 20%). This met our marks.", "That polarisation, against √3 times the remanent one of (111) HfO2 films with Ce, Y or Zr: 2.1 times as large on 5 values (mark 20%); the changes are 46% off; 2 of 2 go the right way. This missed our marks. A remanent value counts only the part of a film that is polar and switches.", "The steepest slope of a uniform reversal's energy against its polarisation, on the route where it's least, against the coercive fields along c of (111) HfO2 films with Ce, Y or Zr: 7.7 times as large on 5 values (mark 50%). This missed our marks. Films switch by nuclei and moving walls.", "Barriers have no measured values. Other dopants weren't checked, nor the effects of vacancies or strain.", "VASP's r²SCAN+rVV10 differs by 4% on 22 barriers (of 74 meV per formula unit on average).", "In undoped crystals, on 24 barriers (of 106 meV per formula unit on average), the differences from the RPA are 5% for r²SCAN+rVV10, 7% for r²SCAN, 5% for PBEsol, 9% for LDA and 12% for HSE06.", "The free path is searched twice, the second time harder, and the lower sound one is kept. ", "Our DFT code warns that the Berry phases' mesh is coarse, but 2×2×4 k-points changed 15 polarisations by 0.3% at most.", "Another quasi-random arrangement of the dopants changed 48 uniform barriers by 11% on average, and 37 meV per formula unit at most."], "doubts": ["Some of these results are doubtful; see the notes after them."], "starting_state": {"r²SCAN+rVV10": {"a_b_c_A": [5.277, 5.075, 5.099], "volume_per_cation_site_A3": 34.14, "by_element": {"Y": {"coordination": 6.7, "bond_A": 2.26, "bader_charge_e": 2.25}, "Zr": {"coordination": 6.7, "bond_A": 2.147, "bader_charge_e": 2.69}, "Ta": {"coordination": 6.4, "bond_A": 2.037, "bader_charge_e": 3.03}, "O": {"coordination": 3.3, "bond_A": 2.137, "bader_charge_e": -1.34}}, "mean_anion_shifts_from_fluorite_A": {"tetragonal_along_a": 0.356, "polar_along_c": 0.283, "antipolar_along_c": 0.277}}, "gap_eV": {"r²SCAN+rVV10": 4.08, "HSE06": 5.19}}, "uniform_reversal": {"by the tetragonal structure": {"motion": "The threefold oxygens go back through their fluorite sites, and the same layers end polar.", "barrier_meV_per_formula_unit": {"r²SCAN+rVV10": 30.6, "r²SCAN": 27.9, "PBEsol": 31.5, "LDA": 30.4, "HSE06": 28.8}, "polarisation_uC_per_cm2": {"r²SCAN+rVV10": 52.2, "r²SCAN": 49.7, "PBEsol": 53.0, "LDA": 55.3}, "steepest_slope_as_a_field_there_and_back_MV_per_cm": {"r²SCAN+rVV10": [8.0, 9.0], "r²SCAN": [7.0, 8.2], "PBEsol": [8.9, 9.9], "LDA": [8.7, 9.3]}, "reversed_state's_energy_meV_per_formula_unit": {"r²SCAN+rVV10": -1.6, "r²SCAN": -1.7, "PBEsol": -1.4, "LDA": -1.3}, "r²SCAN+rVV10": {"band": "It began as a straight one by the undistorted tetragonal structure, since a band by way of the relaxed tetragonal minimum was higher.", "anions'_mean_travel_against_the_cations_A": 0.563, "effective_charge_of_an_anion_over_that_travel_e": -1.97, "images": {"charge_switched_uC_per_cm2": [0.0, 7.0, 14.1, 21.2, 28.4, 40.9, 55.1, 65.4, 77.8, 83.9, 90.6, 97.3, 104.4], "energy_meV_per_formula_unit": [0.0, 5.4, 16.9, 27.0, 30.6, 22.6, 13.7, 21.6, 30.2, 27.2, 16.6, 4.2, -1.6], "largest_force_left_eV_per_A": 0.04}}, "top": {"r²SCAN+rVV10": {"a_b_c_A": [5.267, 5.108, 5.101], "volume_per_cation_site_A3": 34.31, "by_element": {"Y": {"coordination": 7.1, "bond_A": 2.283, "bader_charge_e": 2.26}, "Zr": {"coordination": 6.3, "bond_A": 2.139, "bader_charge_e": 2.69}, "Ta": {"coordination": 5.2, "bond_A": 1.979, "bader_charge_e": 3.02}, "O": {"coordination": 3.0, "bond_A": 2.124, "bader_charge_e": -1.34}}, "mean_anion_shifts_from_fluorite_A": {"tetragonal_along_a": 0.305, "polar_along_c": 0.12, "antipolar_along_c": 0.097}}, "gap_eV": {"r²SCAN+rVV10": 4.23, "HSE06": 5.35}}}, "with the layers changing roles": {"motion": "The spacer layers turn polar as the polar ones turn into spacers. Halfway is the Pbcn structure, or the tetragonal one where the antipolar shift vanishes.", "barrier_meV_per_formula_unit": {"r²SCAN+rVV10": 78.9, "r²SCAN": 49.8, "HSE06": 36.4}, "HSE06_along_the_band": {"about": "The r²SCAN+rVV10 top is image 5, where the start is 0. HSE06 was run on each inner image whose r²SCAN+rVV10 energy over the start is positive and exceeds 80% of HSE06's at that top, and its highest counts as its top. Its own path wasn't relaxed.", "energy_by_image_meV_per_formula_unit": {"2": 21.2, "3": 36.4, "4": 22.7, "5": 21.2, "6": 18.0, "7": 19.5, "8": 28.9, "9": 30.5, "10": 17.0}}, "another_way": "In r²SCAN+rVV10 this band keeps an antipolar shift halfway, as the Pbcn structure does. A second band to the same state, begun by the tetragonal structure, has a barrier of 29.7 meV per formula unit. So this route's other values aren't for the lowest way to that state.", "polarisation_uC_per_cm2": {"r²SCAN+rVV10": 52.2, "r²SCAN": 49.6, "PBEsol": 53.0, "LDA": 55.4}, "steepest_slope_as_a_field_there_and_back_MV_per_cm": {"r²SCAN+rVV10": [11.2, 13.3], "r²SCAN": [8.3, 9.9]}, "reversed_state's_energy_meV_per_formula_unit": {"r²SCAN+rVV10": -6.6, "r²SCAN": -6.6, "PBEsol": -5.9, "LDA": -5.7}, "no_field": "In PBEsol and LDA the band takes another way, or is too irregular for one.", "antipolar_shift_near_halfway_A": {"r²SCAN+rVV10": 0.34, "r²SCAN": 0.38, "PBEsol": 0.03, "LDA": 0.02}, "r²SCAN+rVV10": {"anions'_mean_travel_against_the_cations_A": 0.566, "effective_charge_of_an_anion_over_that_travel_e": -1.97, "images": {"charge_switched_uC_per_cm2": [0.0, 10.6, 24.6, 40.1, 53.2, 51.3, 52.4, 53.4, 61.6, 71.1, 82.0, 93.8, 104.5], "energy_meV_per_formula_unit": [0.0, 10.3, 37.4, 70.0, 78.5, 79.0, 78.8, 78.7, 76.8, 63.4, 35.5, 5.3, -6.6], "largest_force_left_eV_per_A": 0.07}}, "top": {"r²SCAN+rVV10": {"a_b_c_A": [5.629, 5.034, 5.196], "volume_per_cation_site_A3": 36.81, "by_element": {"Y": {"coordination": 5.8, "bond_A": 2.229, "bader_charge_e": 2.26}, "Zr": {"coordination": 5.7, "bond_A": 2.095, "bader_charge_e": 2.7}, "Ta": {"coordination": 5.5, "bond_A": 1.979, "bader_charge_e": 3.04}, "O": {"coordination": 2.7, "bond_A": 2.085, "bader_charge_e": -1.34}}, "mean_anion_shifts_from_fluorite_A": {"tetragonal_along_a": 0.523, "polar_along_c": 0.004, "antipolar_along_c": 0.333}}, "gap_eV": {"r²SCAN+rVV10": 4.61, "HSE06": 5.74}}}, "across the cation planes": {"motion": "The threefold oxygens go on through a plane of cations, by the Pbcm structure. That moves charge the opposite way to the other two routes.", "barrier_meV_per_formula_unit": {"r²SCAN+rVV10": 124.4, "r²SCAN": 135.7, "PBEsol": 127.9, "LDA": 126.3, "HSE06": 155.0}, "polarisation_uC_per_cm2": {"r²SCAN+rVV10": 67.2, "r²SCAN": 69.0, "PBEsol": 67.0, "LDA": 66.6}, "steepest_slope_as_a_field_there_and_back_MV_per_cm": {"r²SCAN+rVV10": [13.9, 14.6], "r²SCAN": [14.9, 15.4], "PBEsol": [14.7, 15.7], "LDA": [15.0, 16.4]}, "reversed_state's_energy_meV_per_formula_unit": {"r²SCAN+rVV10": 0.0, "r²SCAN": 0.1, "PBEsol": -0.1, "LDA": 0.0}, "r²SCAN+rVV10": {"anions'_mean_travel_against_the_cations_A": 0.71, "effective_charge_of_an_anion_over_that_travel_e": -2.02, "images": {"charge_switched_uC_per_cm2": [0.0, 8.6, 18.6, 31.9, 48.0, 65.9, 85.1, 101.3, 114.9, 125.8, 134.5], "energy_meV_per_formula_unit": [0.0, 7.8, 32.0, 71.1, 109.9, 124.3, 111.2, 76.2, 34.9, 7.9, 0.0], "largest_force_left_eV_per_A": 0.04}}, "top": {"r²SCAN+rVV10": {"a_b_c_A": [5.294, 5.013, 5.035], "volume_per_cation_site_A3": 33.41, "by_element": {"Y": {"coordination": 6.8, "bond_A": 2.279, "bader_charge_e": 2.24}, "Zr": {"coordination": 6.2, "bond_A": 2.132, "bader_charge_e": 2.67}, "Ta": {"coordination": 6.0, "bond_A": 2.013, "bader_charge_e": 3.01}, "O": {"coordination": 3.0, "bond_A": 2.111, "bader_charge_e": -1.33}}, "mean_anion_shifts_from_fluorite_A": {"tetragonal_along_a": 0.368, "polar_along_c": 0.622, "antipolar_along_c": 0.621}}, "gap_eV": {"r²SCAN+rVV10": 3.99, "HSE06": 5.07}}}}, "easiest_uniform_route": {"r²SCAN+rVV10": "with the layers changing roles or by the tetragonal structure (within 2 meV)", "note": "r²SCAN+rVV10 counts the second band with the layers changing roles. The other methods have only the first bands."}, "lowest_free_path_found": {"search": "PET-MAD relaxed 14 paths, towards 3 reversed states. The one that was kept, by its r²SCAN+rVV10 top, began as the route by the tetragonal structure, taken as a moving front. It has 3 high summits in PET-MAD, of which r²SCAN+rVV10 refined 1. No path began from the second, lower band with the layers changing roles, which might have led to a lower one.", "barrier_meV_per_formula_unit": {"r²SCAN+rVV10": 17.8, "r²SCAN": 14.6, "PBEsol": 20.2, "LDA": 20.1, "HSE06": 14.3}, "r²SCAN+rVV10": {"barrier_eV_per_cell": 0.57, "barrier_over_the_lowest_uniform_one": 0.6, "rows_of_oxygen_at_the_top": {"under a fifth of the way": 4, "on their way": 4, "over four fifths of the way": 0}}, "top": {"r²SCAN+rVV10": {"a_b_c_A": [5.274, 5.1, 5.119], "volume_per_cation_site_A3": 34.42, "by_element": {"Y": {"coordination": 7.2, "bond_A": 2.291, "bader_charge_e": 2.26}, "Zr": {"coordination": 6.3, "bond_A": 2.138, "bader_charge_e": 2.69}, "Ta": {"coordination": 5.5, "bond_A": 1.982, "bader_charge_e": 3.02}, "O": {"coordination": 3.1, "bond_A": 2.123, "bader_charge_e": -1.34}}, "mean_anion_shifts_from_fluorite_A": {"tetragonal_along_a": 0.318, "polar_along_c": 0.115, "antipolar_along_c": 0.108}}, "gap_eV": {"r²SCAN+rVV10": 4.23, "HSE06": 5.34}}}, "changes": {"from": "ZrO2, stress-free", "the barrier to uniform reversal by the tetragonal structure, in meV per formula unit": {"r²SCAN+rVV10": -11.6, "r²SCAN": -12.9, "PBEsol": -10.0, "LDA": -8.6, "HSE06": -12.3, "methods_agree_on_the_sign": "yes"}, "the barrier to uniform reversal with the layers changing roles, in meV per formula unit": {"r²SCAN+rVV10": -30.2, "r²SCAN": -29.4, "HSE06": -23.1, "methods_agree_on_the_sign": "yes among these, but there is no value in PBEsol and LDA", "note": "The other case's record lists a doubt on this."}, "the barrier to uniform reversal across the cation planes, in meV per formula unit": {"r²SCAN+rVV10": -4.7, "r²SCAN": -6.7, "PBEsol": -6.9, "LDA": -4.4, "HSE06": -8.8, "methods_agree_on_the_sign": "yes"}, "the barrier on the lowest free path found, in meV per formula unit": {"r²SCAN+rVV10": -24.4, "r²SCAN": -26.2, "PBEsol": -21.4, "LDA": -18.2, "HSE06": -26.6, "methods_agree_on_the_sign": "yes", "note": "The two paths differ in kind, as only one has its rows in step at its top."}, "the polarisation that reverses by the tetragonal structure, in μC/cm²": {"r²SCAN+rVV10": -1.5, "r²SCAN": -2.0, "PBEsol": -1.5, "LDA": -1.1, "methods_agree_on_the_sign": "yes"}, "the polarisation that reverses across the cation planes, in μC/cm²": {"r²SCAN+rVV10": 0.7, "r²SCAN": 1.2, "PBEsol": 0.8, "LDA": 0.5, "methods_agree_on_the_sign": "yes"}}, "r²SCAN+rVV10_structure_at_the_top_by_the_tetragonal_structure": {"cell_A": [[10.534, 0.0, 0.0], [0.0, 10.216, 0.0], [0.0, 0.0, 10.202]], "fractional_positions": {"Y": "0.0023 0.0041 0.0181; 0.4973 0.2479 0.2619; 0.5077 0.4953 0.5160; 0.7546 0.7580 0.0123", "Zr": "0.0111 0.0011 0.5109; 0.9991 0.2483 0.2649; 0.0003 0.2449 0.7629; 0.0018 0.5043 0.0114; 0.0073 0.4984 0.5108; 0.9983 0.7499 0.2604; 0.9894 0.7478 0.7611; 0.2467 0.0061 0.2556; 0.2412 0.0017 0.7621; 0.2586 0.2428 0.0057; 0.2636 0.2424 0.5083; 0.2415 0.5030 0.7629; 0.2551 0.7540 0.0172; 0.2561 0.7444 0.5079; 0.5093 0.0106 0.0108; 0.5116 0.9989 0.5079; 0.4918 0.2435 0.7582; 0.5055 0.5088 0.0076; 0.4995 0.7477 0.2590; 0.7434 0.0083 0.2579; 0.7533 0.9994 0.7667; 0.7554 0.2539 0.0099; 0.7603 0.2356 0.5111; 0.7587 0.7406 0.5063", "Ta": "0.2385 0.5008 0.2600; 0.4797 0.7517 0.7635; 0.7353 0.5049 0.2568; 0.7510 0.4987 0.7539", "O": "0.1442 0.1388 0.1422; 0.1105 0.1327 0.3884; 0.1477 0.1269 0.6362; 0.1155 0.1411 0.8856; 0.0820 0.3973 0.1639; 0.1634 0.3882 0.3960; 0.0925 0.3832 0.6521; 0.1622 0.3935 0.9102; 0.1549 0.6244 0.1417; 0.1015 0.6271 0.3857; 0.1480 0.6286 0.6359; 0.0950 0.6364 0.8921; 0.1099 0.8748 0.1597; 0.1664 0.8897 0.4107; 0.0838 0.8886 0.6614; 0.1626 0.8876 0.9069; 0.3856 0.1208 0.1317; 0.3594 0.0986 0.3940; 0.3985 0.1143 0.6369; 0.3594 0.1147 0.8858; 0.3273 0.3772 0.1568; 0.4013 0.3486 0.4151; 0.3404 0.3625 0.6619; 0.4153 0.3610 0.9103; 0.3992 0.6225 0.1380; 0.3425 0.6060 0.3815; 0.3986 0.6264 0.6482; 0.3450 0.6210 0.8906; 0.3526 0.8701 0.1509; 0.4182 0.8457 0.4127; 0.3318 0.8581 0.6587; 0.4088 0.8626 0.8983; 0.6442 0.1271 0.1304; 0.6161 0.1281 0.3927; 0.6488 0.1132 0.6363; 0.6056 0.1554 0.8934; 0.5947 0.3943 0.1465; 0.6716 0.3838 0.3921; 0.6061 0.3713 0.6639; 0.6729 0.4142 0.9058; 0.6463 0.6256 0.1424; 0.6095 0.6335 0.3834; 0.6602 0.6156 0.6418; 0.5866 0.6509 0.8819; 0.5978 0.8842 0.1533; 0.6668 0.8864 0.4062; 0.5780 0.8627 0.6555; 0.6498 0.9100 0.9032; 0.8851 0.1434 0.1424; 0.8613 0.1019 0.3928; 0.9002 0.1237 0.6363; 0.8530 0.1258 0.8851; 0.8355 0.3857 0.1570; 0.9182 0.3443 0.4187; 0.8428 0.3698 0.6577; 0.9155 0.3584 0.9091; 0.8993 0.6272 0.1394; 0.8478 0.5952 0.3856; 0.8994 0.6152 0.6360; 0.8472 0.6058 0.8783; 0.8585 0.8810 0.1644; 0.9213 0.8399 0.4205; 0.8311 0.8601 0.6519; 0.9000 0.8665 0.8905"}}, "notes_on_the_results": {"doubts": ["In PBEsol the band with the layers changing roles settled on another way than in r²SCAN+rVV10, so its top (30.9 meV per formula unit) isn't counted as this route's barrier.", "In LDA the band with the layers changing roles settled on another way than in r²SCAN+rVV10, so its top (30.3 meV per formula unit) isn't counted as this route's barrier."]}, "run_times": ["tighter r²SCAN+rVV10 relaxations of the phases in our DFT code, 12 runs (96 atoms): 45 to 153 s each on 8 vCPUs (AMD EPYC, Intel Xeon).", "one route's r²SCAN+rVV10 relaxations and elastic bands in our DFT code, with starts and steps from PET-MAD, 5 runs (96 atoms): 562 to 1,757 s each on 8 vCPUs (AMD EPYC, Intel Xeon).", "a search for paths with PET-MAD, and its r²SCAN+rVV10 saddles in our DFT code, 2 runs (96 atoms): 1,503 to 1,874 s each on 16 vCPUs (AMD EPYC).", "r²SCAN+rVV10 single points in our DFT code, with a search for lower electronic states and Bader charges (96 atoms): 1,059 s on 16 vCPUs (AMD EPYC).", "the phases, bands and saddle relaxed again in r²SCAN, in our DFT code, with steps from PET-MAD (96 atoms): 2,018 s on 8 vCPUs (AMD EPYC).", "tighter r²SCAN relaxations of the phases in our DFT code (96 atoms): 336 s on 8 vCPUs (AMD EPYC).", "r²SCAN single points in our DFT code, with a search for lower electronic states (96 atoms): 381 s on 16 vCPUs (AMD EPYC).", "the phases, bands and saddle relaxed again in PBEsol, in our DFT code, with steps from PET-MAD (96 atoms): 2,241 s on 8 vCPUs (AMD EPYC).", "tighter PBEsol relaxations of the phases in our DFT code (96 atoms): 123 s on 8 vCPUs (AMD EPYC).", "PBEsol single points in our DFT code, with a search for lower electronic states (96 atoms): 155 s on 16 vCPUs (Intel Xeon).", "the phases, bands and saddle relaxed again in LDA, in our DFT code, with steps from PET-MAD (96 atoms): 3,178 s on 8 vCPUs (AMD EPYC).", "tighter LDA relaxations of the phases in our DFT code (96 atoms): 1,302 s on 8 vCPUs (Intel Xeon).", "LDA single points in our DFT code, with a search for lower electronic states (96 atoms): 89 s on 16 vCPUs (AMD EPYC).", "HSE06 single points in our DFT code, with a search for lower electronic states (96 atoms): 77 s on one H200.", "r²SCAN+rVV10 single points in our DFT code, with a search for lower electronic states and Berry phases (96 atoms): 1,302 s on 16 vCPUs (AMD EPYC).", "r²SCAN single points in our DFT code, with a search for lower electronic states and Berry phases (96 atoms): 1,152 s on 16 vCPUs (AMD EPYC).", "PBEsol single points in our DFT code, with a search for lower electronic states and Berry phases (96 atoms): 400 s on 16 vCPUs (AMD EPYC).", "LDA single points in our DFT code, with a search for lower electronic states and Berry phases (96 atoms): 425 s on 16 vCPUs (Intel Xeon).", "r²SCAN+rVV10 single points in our DFT code, with a search for lower electronic states, 3 runs (96 atoms): 79 to 130 s each on 16 vCPUs (AMD EPYC).", "HSE06 single points in our DFT code, with a search for lower electronic states (96 atoms): 68 s on one H100."]}